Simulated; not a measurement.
{"formula": "CuP2", "space_group": "P2_1/c", "property": "relaxed structure and ground state", "method": {"name": "BEEF-vdW", "program": "VASP 6.6.1", "in_general": "The crystal is relaxed with density functional theory in VASP, a plane-wave PAW code, using BEEF-vdW, a nonlocal van der Waals functional that was trained on molecules, solids and surfaces, with spin. DFT starts from a learned potential's guess (PET-MAD or PET-OMat) where that lies near the starting structure, and from the starting structure too where the guess goes far. A few collinear magnetic orders are tried wherever a moment survives, and the relaxation keeps the starting symmetry unless such an order lowers it. All this is at 0 K, for perfectly ordered crystals, without zero-point energy, spin–orbit coupling or a Hubbard U. VASP gives the energies, forces and stresses, and our own optimiser moves the atoms and the cell, with the stress corrected for the finite cutoff."}, "structure": {"cell": {"a": 5.832, "b": 4.866, "c": 7.597, "beta": 112.42}, "sites": [["Cu", "4e", 0.1476, 0.0411, 0.4189], ["P", "4e", 0.2485, 0.7203, 0.7011], ["P", "4e", 0.4076, 0.1132, 0.0814]], "relaxed_in": "BEEF-vdW", "starting_structure": "a measured one from the Crystallography Open Database", "before_relaxation": {"space_group": "P2_1/c", "cell": {"a": 5.802, "b": 4.807, "c": 7.525, "beta": 112.68}, "sites": [["Cu", "4e", 0.1435, 0.0395, 0.4158], ["P", "4e", 0.2493, 0.7212, 0.6989], ["P", "4e", 0.4066, 0.1147, 0.0805]]}}, "values": {"volume_Å3_per_atom": 16.61, "density_g_per_cm3": 4.18, "formation_energy_eV_per_atom": -0.114, "band_gap_eV": 0.93, "least_direct_gap_eV": 0.97, "magnetic_order": "none"}, "measured": ["Measured at an unlisted temperature: a = 5.802 Å, b = 4.807 Å, c = 7.525 Å and β = 112.68° (Acta Chemica Scandinavica 19, 229, 1965; COD 1541349). The relaxed volume is 2.9% larger. In the measured cell, the relaxed fractional coordinates put every atom within 0.03 Å of its measured place."], "notes_on_the_results": {"notes": ["Relaxed CuP₂: space group P2_1/c, 12 atoms in the primitive cell, 16.61 Å³ per atom, 4.18 g/cm³", "Neighbours: Cu has 4 P at 2.29 to 2.53 Å and 1 Cu at 2.50 Å [CuP₄, with angles of 96 to 120°]. P1 has 2 P at 2.21 and 2.23 Å and 3 Cu (1 at 2.33, 1 at 2.43 and 1 at 2.53 Å). P2 has 3 P (1 at 2.21, 1 at 2.22 and 1 at 2.23 Å) and 1 Cu at 2.29 Å.", "Formation energy: −0.114 eV per atom, from fcc Cu (space group Fm-3m) and black P (space group Cmce; measured enthalpies start from red P or else from white P, which lies higher).", "Magnetism: no moments survive from a start with parallel spins.", "Band gap (BEEF-vdW): 0.93 eV, indirect, from a point near k = (0, 0, 0.17) to a point near k = (0.07, 0, 0.19). At their nearest, the two edges' k-points lie 0.09 Å⁻¹ apart. The least direct gap is 0.97 eV, at a point near k = (0.01, 0, 0.18). Here k is in the reciprocal axes of the conventional cell."]}, "run_times": {"this_calculation": ["VASP, BEEF-vdW single point, 2 runs (12 atoms): 40 s (24 k-points, spin-polarised, light settings) and 57 s (96 k-points) on 16 vCPUs (AMD EPYC).", "The learned potential PET-OMat, finite-difference Hessian to precondition DFT's relaxation (12 atoms): 10 s on 4 vCPUs (AMD EPYC).", "VASP, BEEF-vdW relaxation (12 atoms, 24 k-points, 4 steps): 1.7 min on 16 vCPUs (AMD EPYC).", "VASP, BEEF-vdW single point with band energies (12 atoms, 48 k-points, bands at 240 k-points): 2.8 min on 16 vCPUs (AMD EPYC).", "Together these used 98 vCPU-minutes."]}}